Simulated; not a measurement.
{"formula": "Fe2CoAl8", "space_group": "C2/m", "property": "magnetic ground state among collinear orders", "method": {"name": "r²SCAN", "program": "dft", "known_error": "On metals of V to Ni other than oxides and halides in our tests, it told rightly whether a magnet has a net moment or is an antiferromagnet in 82 of 96, made strong magnets' net moments 14% too large on average, and gave moments to 13 of 22 that have no magnetic order. Its competing phases and elements may have used one too. Put on one zero, their energies agreed within 0.13 meV per atom in nine of ten, but about one magnetic run in fifty ended in another state."}, "notes": ["The moments are spins alone, and a site's is that within a sphere whose radius is about 0.4 of its atom's shortest bond.", "r²SCAN puts the magnetic metals Cr, Fe and Co too low in energy beside many of their compounds, so one that has been made can seem unstable, most of all where that element is among its competing phases.", "r²SCAN can give a metal moments that are too large, or that the real one lacks, and can choose the wrong order."], "caution": "Some of these results are doubtful; see the notes after them.", "structure": {"cell": {"a": 16.324, "b": 4.071, "c": 4.935, "beta": 106.57}, "sites": [["Fe", "4i", 0.3078, 0, 0.2054], ["Co", "2a", 0, 0, 0], ["Al", "4i", 0.0865, 0, 0.4756], ["Al", "4i", 0.1517, 0, 0.0218], ["Al", "4i", 0.2624, 0, 0.6711], ["Al", "4i", 0.4559, 0, 0.1814]], "relaxed_in": "r²SCAN", "starting_structure": "a calculated one from the Alexandria database"}, "values": {"magnetic_order": "antiferromagnetic", "kind_of_order_is_decided_in_this_method": true, "net_moment_μB_per_formula_unit": 0.0, "site_moments_μB": {"Fe": [1.3, -1.3], "Co": [0.03, -0.03]}, "list_of_orders": [{"order": "the ground state's order (spins opposed in half of the Fe–Fe pairs at 3.05 Å, all at 4.91 Å and none at 6.15 Å)", "energy_meV_per_magnetic_atom": -36}, {"order": "spins opposed in half of the Fe–Fe pairs at 3.05 Å, none at 4.91 Å and none at 6.15 Å", "energy_meV_per_magnetic_atom": -29}, {"order": "spins opposed in half of the Fe–Fe pairs at 3.05 Å, none at 4.91 Å and all at 6.15 Å", "energy_meV_per_magnetic_atom": -25}, {"order": "spins opposed in half of the Fe–Fe pairs at 3.05 Å, all at 4.91 Å and all at 6.15 Å", "energy_meV_per_magnetic_atom": -24}, {"order": "spins opposed in all of the Fe–Fe pairs at 3.05 Å, none at 4.91 Å and all at 6.15 Å (1.0 μB on Fe)", "energy_meV_per_magnetic_atom": -22}, {"order": "parallel spins (0.5 μB on Fe)", "energy_meV_per_magnetic_atom": 0}]}, "ground_state": {"method": "r²SCAN", "program": "dft", "energy_above_hull_meV_per_atom": 102}, "notes_on_the_results": {"notes": ["By their coarse meshes of k-points, the list's energies can be several meV off.", "Spins are opposed in half of the Fe–Fe pairs at 3.10 Å and in all at 4.07 Å.", "This is the lowest state found from 18 collinear starts. The list's distances and energies, per Fe, are from rougher runs with fewer k-points, on the structure relaxed from parallel spins. With the two compared states relaxed and with the full k-points, this state lies 44 meV per Fe below the state that parallel spins led to. The list leaves out further states, from −17.0 up.", "In its magnetic order, a distortion strains the crystal by up to 0.5% and shifts atoms by up to 0.03 Å, which is averaged out in the structure that is given."]}}